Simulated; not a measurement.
{"formula": "Ba12SrCa3Ru8O36", "space_group": "P-3m1", "property": "effective masses", "method": {"name": "r²SCAN without spin–orbit coupling or phonons, as the bare bands' conductivity masses, averaged over each edge's carriers at 300 K", "program": "The DFT code and BoltzTraP2 26.3.1"}, "notes": ["A carrier's mass is the harmonic mean over directions.", "The distance to the next band is the least at one k-point, among the states within 0.1 eV of the edge.", "The moments are held in their order, which a real crystal may have lost at 300 K. Another order, even of nearly the same energy, can halve or double a heavy mass.", "Values are capped at 50 mₑ. A heavier mass is only rough, and the interpolation's noise can make it far too light.", "The calculated cell is nearly 2 copies of a smaller one. That folds the bands, so the next band can be the same one, brought from another wavevector.", "The remaining notes are on the crystal's structure and ground state.", "r²SCAN can choose the wrong magnetic order, or give one to a crystal that really has none."], "caution": "Some of these results are doubtful; see the notes after them.", "structure": {"cell": {"a": 5.91, "c": 29.645}, "sites": [["Ba", "2c", 0, 0, 0.1307], ["Ba", "2c", 0, 0, 0.377], ["Ba", "2d", "1/3", "2/3", 0.0614], ["Ba", "2d", "1/3", "2/3", 0.2078], ["Ba", "2d", "1/3", "2/3", 0.5469], ["Ba", "2d", "1/3", "2/3", 0.6992], ["Sr", "1a", 0, 0, 0], ["Ca", "1b", 0, 0, 0.5], ["Ca", "2c", 0, 0, 0.2539], ["Ru", "2d", "1/3", "2/3", 0.332], ["Ru", "2d", "1/3", "2/3", 0.422], ["Ru", "2d", "1/3", "2/3", 0.824], ["Ru", "2d", "1/3", "2/3", 0.9147], ["O", "6i", 0.178, 0.822, 0.2981], ["O", "6i", 0.178, 0.822, 0.4559], ["O", "6i", 0.1782, 0.8218, 0.79], ["O", "6i", 0.1771, 0.8229, 0.9473], ["O", "6i", 0.4845, 0.5155, 0.377], ["O", "6i", 0.4853, 0.5147, 0.8688]], "relaxed_in": "r²SCAN", "starting_structure": "a calculated one from the Materials Project"}, "values": {"electron_mass_mₑ": 3.6, "electron_masses_by_direction_mₑ": {"in the ab plane": 2.4, "along c": "over 50"}, "electron_density_of_states_mass_mₑ": 9.4, "effective_density_of_conduction_states_at_300_K_per_cm3": 7.2e+20, "distance_to_the_next_conduction_band_of_its_spin_eV": 0.0, "hole_mass_mₑ": 7.7, "hole_masses_by_direction_mₑ": {"in the ab plane": 5.3, "along c": "over 50"}, "hole_density_of_states_mass_mₑ": 7.2, "effective_density_of_valence_states_at_300_K_per_cm3": 4.8e+20, "distance_to_the_next_valence_band_of_its_spin_eV": 0.04}, "ground_state": {"method": "r²SCAN", "program": "dft", "energy_above_hull_meV_per_atom": 0, "magnetic_order": "antiferromagnetic"}, "notes_on_the_results": {"notes": ["Electrons: 2.39 mₑ in the ab plane and over 26000 along c, with a harmonic mean of 3.58. Their density-of-states mass, with all bands and valleys, is 9.40 mₑ. Two bands of one spin meet at the edge, to within 5 meV.", "Holes: 5.28 mₑ in the ab plane and 120 along c, with a harmonic mean of 7.75. Their density-of-states mass, with all bands and valleys, is 7.19 mₑ. At the edge's own wavevector, the next band of its spin lies 0.07 eV lower. Among the states within 0.1 eV of the edge, that vertical distance falls to about 0.04 eV.", "The gap of these bands, 1.38 eV, is well under HSE06's, 2.68, so their edges may be other states than the real ones, or have other shapes.", "The remaining notes are on the crystal's structure and ground state.", "Without a U, the gap in r²SCAN of a compound with moments on an open d shell can be several times too narrow.", "The ground state leaves out spin–orbit coupling, which is strong on Ru, and can change or remove the moments, and with them the order and any gap."], "on_the_method": {"known_error": "We have no test on magnets or on bands as narrow as its electrons' and holes', whose masses depend strongly on the functional, and whose real carriers often hop as small polarons."}}, "run_times": {"this_property": ["r²SCAN single point with band energies, 7 runs (60 atoms, 96 k-points, spin-polarised): from 50 s (bands at 1 k-point) to 19 min (bands at 160 k-points) on 16 vCPUs, summing to 54 min.", "BoltzTraP2, band interpolation and Boltzmann transport (60 atoms, 48 bands, 45 irreducible k-points): 8 s on 4 vCPUs (AMD EPYC).", "Together these used 14 vCPU-hours."]}}